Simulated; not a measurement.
{"formula": "Ba3Rh2Ga4", "space_group": "C2/m", "property": "Bader charges", "method": {"name": "r²SCAN, with Bader's analysis of the density", "program": "our DFT code", "known_error": "In our tests on over 100 crystals, our DFT code's and VASP's mean charges of an element differed by 0.01 e in the median, and by about 0.3 e at most, in perchlorates, where our DFT code's match a calculation with all the electrons."}, "notes": ["Sites are numbered by element in the order of the structure's list, and are given only where an element's atoms differ by 0.05 e or more.", "A Bader charge is not an oxidation state: in a salt it's usually smaller, and in an alloy it also counts how the atoms share the space.", "Our own script averages the atoms' charges, and gives any maximum of the density on a bond between two like atoms of a non-metal or metalloid to those atoms.", "Electrons between the atoms, as in an electride, count as an atom's unless the density has a maximum there."], "values": {"mean_charges_e": {"Ba": 1.15, "Rh": -1.0, "Ga": -0.36}, "charges_of_unlike_sites_e": {"Ga1": -0.18, "Ga2": -0.54}, "mean_basin_volumes_Å3": {"Ba": 28.5, "Rh": 24.9, "Ga": 25.3}}, "structure": {"cell": {"a": 12.315, "b": 4.557, "c": 8.662, "beta": 103.36}, "sites": [["Ba", "2a", 0, 0, 0], ["Ba", "4i", 0.3948, 0, 0.3129], ["Rh", "4i", 0.2966, 0, 0.6373], ["Ga", "4i", 0.1362, 0, 0.3976], ["Ga", "4i", 0.2776, 0, 0.9174]], "relaxed_in": "r²SCAN", "starting_structure": "a calculated one from the Alexandria database"}, "ground_state": {"method": "r²SCAN", "program": "our DFT code", "energy_above_hull_meV_per_atom": 90, "magnetic_order": "none"}, "run_times": {"this_property": ["Our DFT code, r²SCAN single point with Bader charges (9 atoms, 432 k-points): 17 s on 16 vCPUs (AMD EPYC)."]}}